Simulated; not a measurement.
{"formula": "C4H10AuO2PSe2", "space_group": "Iba2", "property": "spin–orbit splittings at the band edges", "method": {"name": "r²SCAN with spin–orbit coupling", "program": "dft", "known_error": "In our tests on 11 semiconductors with no atom heavier than tellurium, r²SCAN's split-off energies were typically 5% under the measured ones (in Carrier and Wei, arXiv:cond-mat/0403409), while its gaps are usually too narrow, and its spin splittings have had only one test against measurement (Sakano et al., arXiv:1205.3005)."}, "notes": ["The bands, and so the gap, were made self-consistent with spin–orbit coupling, with no atom moved.", "Coordinates of k are in the reciprocal axes of the conventional cell.", "The remaining notes are on the crystal's structure and ground state.", "In our tests on compounds of Rh, Ir, Pd, Pt or Au with oxygen or a halogen, the gap in r²SCAN+rVV10 was typically 30 to 50% narrower than HSE06's, which may itself be too wide.", "With spin–orbit coupling a gap in r²SCAN+rVV10 is usually too narrow, so it needn't be nearer the real one than the gap without."], "caution": "The crystal's structure or ground state is in some doubt; see the notes after the results.", "structure": {"cell": {"a": 8.687, "b": 18.321, "c": 11.77}, "sites": [["Au", "4a", 0, 0, -0.0004], ["Au", "4a", 0, 0, 0.2485], ["H", "8c", -0.0048, 0.3895, 0.2913], ["H", "8c", 0.0019, 0.2186, 0.5831], ["H", "8c", 0.0122, 0.1508, 0.9753], ["H", "8c", 0.0638, 0.274, 0.3986], ["H", "8c", 0.0585, 0.4481, 0.1799], ["H", "8c", 0.1127, 0.3103, 0.9475], ["H", "8c", 0.1115, 0.2428, 0.8388], ["H", "8c", 0.1847, 0.2942, 0.219], ["H", "8c", 0.2528, 0.3592, 0.1186], ["H", "8c", 0.224, 0.1241, 0.7655], ["C", "8c", 0.047, 0.3913, 0.2069], ["C", "8c", 0.06, 0.2024, 0.0065], ["C", "8c", 0.056, 0.2609, 0.917], ["C", "8c", 0.1991, 0.3524, 0.2018], ["P", "8c", 0.2266, 0.3799, 0.6049], ["O", "8c", 0.0562, 0.3538, 0.6283], ["O", "8c", 0.2204, 0.1907, 0.0376], ["Se", "8c", 0.1494, 0.1116, 0.2657], ["Se", "8c", 0.2237, 0.4752, 0.4935]], "relaxed_in": "r²SCAN+rVV10", "starting_structure": "a measured one from the Crystallography Open Database"}, "values": {"r²SCAN_gap_without_the_coupling_eV": 1.92, "r²SCAN_gap_with_the_coupling_eV": 1.8, "valence_top_at": "near k = (0.5, 0.17, 0)", "conduction_bottom_at": "near k = (0.46, 0, 0)", "valence_spin_splitting_meV": 1, "valence_spin_splitting_coefficient_α_eV_Å": "under 0.05", "conduction_spin_splitting_meV": 4, "conduction_spin_splitting_coefficient_α_eV_Å": "under 0.05"}, "ground_state": {"method": "r²SCAN+rVV10", "program": "dft", "energy_above_hull_meV_per_atom": 108, "magnetic_order": "none"}, "notes_on_the_results": {"notes": ["Without the coupling, neither edge is a threefold level that lies clear of the other bands, so no split-off energy is given.", "Spins at the valence edge: the band's two branches lie within 1 meV of each other. Near the zone-boundary point k = (0.5, 0.5, 0) they have no splitting that is linear in k, or one with a coefficient under 0.05 eV Å. The fit gives about 0.014, which is too small to be resolved here.", "Spins at the conduction edge: the band's two branches lie 3.9 meV apart. The edge lies 0.174 Å⁻¹ from the zone-boundary point k = (0.5, 0.5, 0), where time reversal makes them meet, and 3.4 meV lower than the band there. Near that point they have no splitting that is linear in k, or one with a coefficient under 0.05 eV Å. The fit gives about 0.034, which is too small to be resolved here.", "The remaining notes are on the crystal's structure and ground state.", "Its volume ends 7% smaller than in the measured structure from which it began. The calculation leaves out thermal and zero-point expansion.", "The ground state's band edges weren't searched for again with spin–orbit coupling, so its gap with that may be too wide."]}, "run_times": {"this_property": ["r²SCAN single point, 2 runs (80 atoms): 15 s (16 k-points) and 28 s (48 k-points) on 16 vCPUs (AMD EPYC).", "r²SCAN single point with band energies, 3 runs (80 atoms, 16 k-points): from 28 s (bands at 20 k-points) to 47 s (bands at 37 k-points) on 16 vCPUs, summing to 1.8 min.", "r²SCAN+SOC single point with band energies (80 atoms, 16 k-points, with a search for the band edges over many further k-points): 5.1 min on 16 vCPUs (AMD EPYC).", "Together these used 2.0 vCPU-hours."]}}